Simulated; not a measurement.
{"formula": "BiCuW2O8", "space_group": "P-1", "property": "point defect", "of": {"defect": "Bi on Cu's site"}, "method": {"name": "r²SCAN supercell at one k-point, searched from several starting structures in PBEsol, corrected for its size, and set against HSE06's band edges", "program": "VASP 6.6.1, with our DFT code for the band edges and the permittivity, and pydefect 0.10.1 for the correction"}, "notes": ["Charges from +4 to 0 were calculated, in a supercell of 60 atoms whose images lie 9.5 Å apart. There, at one mean-value k-point, away from Γ, VASP relaxed 17 defect structures with PBEsol, and then, with r²SCAN, the best at each charge that the defect held. A relaxation stops, often at its first step in the second functional, once it is predicted to gain under 4 meV more in the first or 8 meV in the second, and that gain is counted. One that runs out of steps may have up to 50 meV left. The size correction (after Kumagai and Oba) uses a static permittivity of 20 to 78 by axis.", "The remaining notes are on the crystal's structure and ground state.", "A measured crystal that otherwise matches it is reported with a distortion to a lower symmetry, which the calculated one lacks.", "r²SCAN binds monovalent Cu in oxides too weakly against divalent Cu and the metal, by about 0.1 eV for each Cu atom in our test against measurement. So it makes Cu₂O unstable against CuO and Cu, though the real one is stable.", "r²SCAN puts Cu's and Ag's filled d levels too high, so such a compound's gap is typically 0.8 to 1.5 eV too narrow, and can close.", "With spin–orbit coupling a gap in r²SCAN is usually too narrow, so it needn't be nearer the real one than the gap without."], "caution": "Some of these results are doubtful; see the notes after them.", "values": {"host_band_gap_eV": 2.35, "stable_charges": [2, 1, 0], "further_charges_may_be_stable": true, "transition_levels": [{"charges": "+2/+1", "above_valence_band_eV": 1.65, "below_conduction_band_eV": 0.7}, {"charges": "+1/0", "above_valence_band_eV": 2.31, "below_conduction_band_eV": 0.04}], "formation_energy_with_fermi_level_at_valence_band_top_eV": {"+2": -0.42, "+1": 1.23, "0": 3.54}, "formation_energy_with_fermi_level_in_mid_gap_eV": 1.93, "growth_for_these_energies": {"favours_the_defect": "most", "chemical_potentials_from_elements_at_0_K_eV": {"Bi": -1.39, "Cu": 0.0}, "in_equilibrium_with": ["the phases into which the crystal would decompose, in its place", "elemental Cu", "solid CuO from the Materials Project", "solid WO₃ from the Materials Project", "solid Bi₂W₂O₉ from the Materials Project"]}, "unpaired_electrons": {"+2": 0, "+1": 1, "0": 0}, "capture_of_a_carrier": {"charge_before": 1, "captures": "hole", "zero_phonon_line_eV": 1.65, "relaxation_energy_eV": 0.63, "mean_phonon_energy_meV": 68, "huang_rhys_factor": null, "classical_barrier_to_nonradiative_capture_eV": 0.42, "emission_peak_if_radiative_eV": 1.02, "emission_width_at_300_K_eV": 0.52}}, "structure": {"cell": {"a": 5.01, "b": 6.052, "c": 6.161, "alpha": 109.45, "beta": 92.08, "gamma": 112.49}, "sites": [["Bi", "1a", 0, 0, 0], ["Cu", "1f", 0.5, 0, 0.5], ["W", "2i", 0.2443, 0.4767, 0.6667], ["O", "2i", 0.003, 0.254, 0.7759], ["O", "2i", 0.032, 0.6899, 0.6623], ["O", "2i", 0.4608, 0.2968, 0.5227], ["O", "2i", 0.4965, 0.7255, 0.9244]], "relaxed_in": "r²SCAN", "starting_structure": "a measured one from the Crystallography Open Database"}, "ground_state": {"method": "r²SCAN", "program": "our DFT code", "energy_above_hull_meV_per_atom": 28, "magnetic_order": "none"}, "notes_on_the_results": {"notes": ["Aligned by the mean electrostatic potential, HSE06's valence-band top lies 0.72 eV below r²SCAN's, and its conduction-band bottom 0.33 eV above r²SCAN's, whose gap is 1.29 eV with the supercell's settings. These values leave out spin–orbit coupling, which narrows the ground state's gap by 0.41 eV. Unless it is said below, a deep level stays put while those edges move, so its depth changes by that edge's shift.", "At a charge of +2, it has 5 O at 2.22 to 2.40 Å, where Cu had 2 O at 1.84 Å, and lies 1.0 Å off the site. At a charge of +1, with one unpaired electron and 71% of the atoms' spin on one W, it has 5 O at 2.24 to 2.47 Å, where Cu had 2 O at 1.84 Å, and lies 1.0 Å off the site. At a charge of 0, it has 4 O at 2.20 to 2.38 Å, where Cu had 4 O at 1.84 to 2.57 Å.", "These energies put the crystal 28 meV per atom above its competing phases of other formulas, which is within the functional's error, so it is taken as level with them, which narrows the chemical potentials' range or fixes them.", "At a charge of +1 the defect can capture a hole from the valence-band top, which frees 1.65 eV. The atoms then move, by 4.1 amu^½ Å in mass-weighted distance, and give 0.63 eV to phonons, so the emission peaks at 1.02 eV. Of that relaxation, 0.24 eV is the correction for the cell's size, mostly for the ions' polarisation beyond it. The motion and its forces are only those within the cell. By the forces that set off that motion, the phonons' mean energy is 68 meV, and so the Huang–Rhys factor is 9.3. That makes the band 0.49 eV wide at half its height in the cold, and 0.52 eV at 300 K. The two states' parabolas cross 0.42 eV up, which is the classical barrier to capture without light. Any error in HSE06's gap passes into these energies. Stiff modes rule the phonons' mean energy, and far softer ones the atoms' motion, so that Huang–Rhys factor can't be trusted. In our tests in GaN, this method's emission peaks were 0.15 to 0.9 eV too low.", "No run was made at a negative charge, since the search stops where PBEsol shows no level of the defect's own for more electrons, so such a state isn't ruled out.", "O₂ is taken as no richer than at 1000 K and 1 bar, and all else is at 0 K. With the Fermi level less than 0.21 eV above the valence-band top its energy is below zero, so it would form until it had pushed the Fermi level back.", "The level (+1/0) lies inside r²SCAN's own conduction band, and would leave the gap if it moved with that edge to HSE06's. Only the nearest neighbours are listed, so longer bonds may be left out.", "The remaining notes are on the crystal's structure and ground state.", "The crystal's relaxation began in space group P1 with 12 atoms in the primitive cell, and ended within 0.03 Å of the higher symmetry of space group P-1."], "on_the_method": {"known_error": "This sort of defect wasn't checked systematically, but donors' levels deeper than 0.1 eV were 0.4 eV from measured ones on average, and anion vacancies' 0.6 eV; formation energies were 0.5 eV off for Schottky and Frenkel pairs, nearly all in halides, and a like calculation of neutral oxygen vacancies was 0.8 eV off."}}, "run_times": {"this_property": ["Our DFT code, r²SCAN single point (12 atoms, 64 k-points): 11 s on 4 vCPUs (AMD EPYC).", "Our DFT code, r²SCAN single point (12 atoms, 240 k-points): 10 s on 16 vCPUs (AMD EPYC).", "Our DFT code, HSE06 single point with band energies (12 atoms, 120 k-points, bands at 5 k-points): 4.8 min on 16 vCPUs (AMD EPYC).", "Our DFT code, r²SCAN single point with band energies (12 atoms, 120 k-points, bands at 4 k-points): 25 s on 4 vCPUs (AMD EPYC).", "Our DFT code, r²SCAN DFPT Γ-point phonons, permittivity and Born charges with their ground state (12 atoms, 150 k-points, further k-points of its own for the field's response): 81 s on 16 vCPUs (AMD EPYC).", "pydefect, finite-size charge corrections, 19 runs: 2 to 4 s each on 4 vCPUs, summing to 54 s.", "Its runs, timed or not, include those on the perfect crystal, and any on an element, but not those behind its hull of competing phases."]}}